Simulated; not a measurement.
{"formula": "Nb3Pd2Cu", "space_group": "P4/mmm", "property": "Bader charges", "method": {"name": "r²SCAN, with Bader's analysis of the density", "program": "our DFT code", "known_error": "In our tests on over 100 crystals, our DFT code's and VASP's mean charges of an element differed by 0.01 e in the median, and by about 0.3 e at most, in perchlorates, where our DFT code's match a calculation with all the electrons."}, "notes": ["Sites are numbered by element in the order of the structure's list, and are given only where an element's atoms differ by 0.05 e or more.", "A Bader charge is not an oxidation state: in a salt it's usually smaller, and in an alloy it also counts how the atoms share the space.", "Our own script averages the atoms' charges, and gives any maximum of the density on a bond between two like atoms of a non-metal or metalloid to those atoms.", "Electrons between the atoms, as in an electride, count as an atom's unless the density has a maximum there."], "structure": {"cell": {"a": 2.782, "c": 12.133}, "sites": [["Nb", "1a", 0, 0, 0], ["Nb", "2g", 0, 0, 0.3415], ["Pd", "2h", 0.5, 0.5, 0.1695], ["Cu", "1d", 0.5, 0.5, 0.5]], "relaxed_in": "r²SCAN", "starting_structure": "a calculated one from the Alexandria database"}, "values": {"mean_charges_e": {"Nb": 0.82, "Pd": -0.89, "Cu": -0.7}, "charges_of_unlike_sites_e": {"Nb1": 0.9, "Nb2": 0.79}, "mean_basin_volumes_Å3": {"Nb": 14.7, "Pd": 17.6, "Cu": 14.6}}, "ground_state": {"method": "r²SCAN", "program": "our DFT code", "energy_above_hull_meV_per_atom": 62, "magnetic_order": "none"}, "run_times": {"this_property": ["Our DFT code, r²SCAN single point with Bader charges (6 atoms, 900 k-points): 17 s on 4 vCPUs (AMD EPYC)."]}}